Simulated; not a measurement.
{"material": "VIr₃ on InGaAs₂(110)", "family": "metallic compounds on III–V and II–VI semiconductors", "design": {"semiconductor": "InGaAs2", "face": "(110)", "contact": "VIr3"}, "name": "VIr₃ on InGaAs₂(110)", "semiconductor": "InGaAs2", "semiconductor_face": "(110)", "contact": "VIr3", "contact_structure": "relaxed from COD 1538096", "contact_space_group": "Pm-3m", "spin": "none, so any magnetic order is left out", "terminating_element": null, "segregated_element": null, "method": "Periodic cells of alternating semiconductor and contact, each with two interfaces and its own orientation of the contact, which takes the strain. The learned potential PET-MAD chose each cell's endings and arrangement. Our DFT code then relaxed all but the semiconductor's middle in r²SCAN (PAW, 480 eV). A barrier joins r²SCAN's Fermi level to the bulk's HSE06 band edges through the electrostatic potential in that middle, with spin–orbit coupling in the valence edge. It and the interface energy are means of the cell's two interfaces. The interface energy is against the bulk semiconductor and the strained contact, whose strain energy is the learned potential's, at the chemical potentials given, which are in the middle of any range that is left free, and against the pure element for any added atoms. That with no reservoir has each cell at the potentials that favour it least, of those that the two crystals allow with the difference between the two mixed elements held as given. A relaxation has settled once its forces are under 0.12 eV/Å and the next step promises under 0.03 eV, or once they are under 0.35 eV/Å and two steps have gained under 0.03 eV.", "check_against_measurements": {"summary": "This method failed its comparison with measurements on such contacts. Against 47 published barriers of cleanly laid contacts on III–V crystals, nearly all pure metals and two on an antimony-covered face, it was 0.30 eV off (root mean square), and 0.19 eV too low on average. The difference between two contacts on one crystal was 0.22 eV off, which is worse than the 0.17 eV of predicting none, though the difference between two semiconductors under one metal did beat that. These compounds, the ordered alloys and interface energies are unchecked. So these values are this method's, and aren't known to be a real contact's.", "properties": {}}, "notes": ["with one cell, the barrier is that of the arrangement found, and another search could give a different one", "arsenic's chemical potential is against its layers as r²SCAN relaxed them, which lie much further apart than in grey arsenic", "every interface is clean and at 0 K; the search lets the outer 3 to 4 Å of each crystal mix, which for a reactive metal can take up most or all of the contact, as that may be only 11 Å thick", "the search is short and can miss the lowest arrangement, and the barriers have no image lowering or band bending", "the k-mesh is shifted to leave out the zone's centre, so states at a band's very edge aren't sampled; a negative barrier means that the Fermi level lies in the band, and its size is rough", "VASP supplied the band edges' small steps from the k-mesh to the true extrema, and the spin–orbit shift", "the two mixed elements' chemical potentials differ as the energies of formation of InAs and GaAs do, or as nearly as the contact allows", "InGaAs₂ is an ordered crystal, which stands for the alloy with equal parts"], "caution": "Some of these results are doubtful; see the notes after them.", "electron_barrier_eV": -0.05, "hole_barrier_eV": 0.57, "hse06_band_gap_eV": 0.52, "interface_energy_J_per_m2": 1.23, "interface_energy_with_no_reservoir_J_per_m2": 1.43, "values_are": "means over the cells", "cells_without_a_result": 0, "barrier_standard_error_eV": 0.14, "barrier_standard_error_is": "from the 0.14 eV by which such a contact's cells usually scatter", "chemical_potentials_against_the_elements_eV": {"In": -0.36, "Ga": -0.49, "As": -0.36, "V": -1.07, "Ir": -0.36}, "cells": [{"contact_face": "(210)", "contact_strains_percent": [3.6, -2.5], "area_angstrom2": 98.4, "formula": "As57Ga28In28Ir69V21", "electron_barrier_eV": -0.05, "hole_barrier_eV": 0.57, "interface_energy_J_per_m2": 1.23, "rough_electron_barriers_at_the_semiconductors_upper_and_lower_faces_from_the_field_in_its_middle_eV": [0.03, -0.13], "k_mesh": [4, 2, 1], "largest_force_eV_per_angstrom": 0.112, "relaxation_settled": true, "thickest_mixed_layer_angstrom": 0.0, "contact_atoms": 90, "contact_atoms_over_3.6_angstrom_from_the_semiconductors": 53, "structure_from_the_learned_potential": {"lattice_angstrom": [[8.308, 0.0, 0.0], [0.0, 11.84, 0.0], [3.982, 5.242, 41.68]], "species": ["Ir", "Ir", "V", "Ir", "V", "V", "Ir", "Ir", "Ir", "Ir", "Ir", "Ir", "V", "Ir", "V", "V", "Ir", "Ir", "Ir", "Ir", "Ir", "Ir", "Ir", "Ir", "As", "In", "In", "As", "As", "As", "As", "In", "In", "As", "As", "Ga", "Ga", "Ga", "Ga", "As", "As", "As", "As", "As", "In", "In", "In", "As", "In", "Ga", "Ga", "Ga", "Ga", "As", "As", "As", "As", "As", "In", "As", "In", "As", "In", "As", "In", "Ga", "As", "Ga", "As", "Ga", "As", "Ga", "As", "As", "In", "As", "In", "As", "In", "As", "In", "Ga", "As", "Ga", "As", "Ga", "As", "Ga", "As", "As", "In", "As", "In", "As", "In", "As", "In", "Ga", "As", "Ga", "As", "Ga", "As", "Ga", "As", "As", "As", "As", "As", "In", "In", "In", "In", "As", "Ga", "Ga", "Ga", "Ga", "As", "As", "As", "In", "As", "As", "As", "As", "In", "In", "In", "As", "As", "As", "Ga", "Ga", "As", "Ga", "Ga", "Ir", "Ir", "Ir", "Ir", "Ir", "Ir", "Ir", "Ir", "Ir", "V", "V", "V", "Ir", "Ir", "Ir", "Ir", "Ir", "Ir", "V", "Ir", "V", "V", "Ir", "Ir", "Ir", "Ir", "Ir", "Ir", "Ir", "Ir", "V", "V", "V", "Ir", "Ir", "Ir", "Ir", "Ir", "Ir", "Ir", "Ir", "Ir", "V", "V", "V", "Ir", "Ir", "Ir", "Ir", "Ir", "Ir", "Ir", "Ir", "Ir", "V", "V", "V", "Ir", "Ir", "Ir", "Ir", "Ir", "Ir", "Ir", "Ir", "Ir"], "cartesian_positions_angstrom": [[4.642, 9.946, -17.82], [4.644, 5.99, -17.811], [0.497, 11.916, -17.729], [4.625, 2.066, -17.736], [0.505, 4.013, -17.687], [0.499, 7.942, -17.657], [3.002, 7.982, -16.982], [2.977, 4.032, -16.974], [2.977, 11.907, -16.961], [7.131, 2.027, -16.99], [7.177, 9.95, -16.983], [7.149, 5.961, -16.937], [5.481, 7.943, -16.341], [1.278, 2.037, -16.199], [5.428, 11.965, -16.224], [5.449, 4.03, -16.131], [1.333, 6.027, -16.05], [1.34, 9.907, -15.979], [7.89, 11.94, -15.342], [3.932, 6.013, -15.306], [4.054, 9.93, -15.268], [7.903, 3.987, -15.275], [7.808, 7.947, -15.232], [3.872, 2.045, -15.197], [6.452, 10.003, -14.495], [2.275, 8.038, -14.126], [6.41, 2.124, -14.046], [8.256, 5.89, -13.927], [3.537, 11.823, -13.821], [1.14, 11.091, -13.696], [4.019, 4.246, -13.678], [5.518, 7.379, -13.68], [1.579, 2.877, -13.644], [6.347, 1.324, -11.537], [2.245, 7.264, -11.528], [4.102, 0.28, -11.388], [0.148, 11.846, -11.343], [0.086, 6.086, -11.36], [4.11, 5.559, -11.309], [1.986, 1.629, -11.314], [6.117, 7.088, -11.231], [4.109, 10.581, -9.426], [0.038, 10.404, -9.365], [8.291, 4.619, -9.356], [6.299, 2.911, -9.417], [2.145, 8.848, -9.411], [6.158, 8.971, -9.374], [4.164, 4.412, -9.184], [1.997, 3.018, -9.148], [8.3, 11.794, -7.268], [4.17, 11.846, -7.268], [8.292, 5.956, -7.259], [4.177, 5.939, -7.233], [6.261, 1.355, -7.299], [6.22, 7.337, -7.3], [2.095, 7.291, -7.298], [2.058, 1.306, -7.216], [0.0, 10.478, -5.193], [6.231, 8.88, -5.193], [0.0, 4.557, -5.193], [6.231, 2.96, -5.193], [4.154, 10.478, -5.193], [2.077, 8.88, -5.193], [4.154, 4.557, -5.193], [2.077, 2.96, -5.193], [0.0, 0.0, -3.116], [6.231, 7.283, -3.116], [0.0, 5.92, -3.116], [6.231, 1.363, -3.116], [4.154, 0.0, -3.116], [2.077, 7.283, -3.116], [4.154, 5.92, -3.116], [2.077, 1.363, -3.116], [0.0, 10.478, -1.038], [6.231, 8.88, -1.038], [0.0, 4.557, -1.038], [6.231, 2.96, -1.038], [4.154, 10.478, -1.038], [2.077, 8.88, -1.038], [4.154, 4.557, -1.038], [2.077, 2.96, -1.038], [0.0, 0.0, 1.038], [6.231, 7.283, 1.038], [0.0, 5.92, 1.038], [6.231, 1.363, 1.038], [4.154, 0.0, 1.038], [2.077, 7.283, 1.038], [4.154, 5.92, 1.038], [2.077, 1.363, 1.038], [0.0, 10.478, 3.116], [6.231, 8.88, 3.116], [0.0, 4.557, 3.116], [6.231, 2.96, 3.116], [4.154, 10.478, 3.116], [2.077, 8.88, 3.116], [4.154, 4.557, 3.116], [2.077, 2.96, 3.116], [0.0, 0.0, 5.193], [6.231, 7.283, 5.193], [0.0, 5.92, 5.193], [6.231, 1.363, 5.193], [4.154, 0.0, 5.193], [2.077, 7.283, 5.193], [4.154, 5.92, 5.193], [2.077, 1.363, 5.193], [4.141, 10.381, 7.199], [0.021, 10.392, 7.199], [0.008, 4.594, 7.277], [4.122, 4.618, 7.305], [6.21, 3.05, 7.181], [2.071, 2.971, 7.301], [2.076, 8.789, 7.343], [6.236, 8.813, 7.348], [6.216, 1.211, 9.032], [0.029, 11.815, 9.17], [4.118, 11.752, 9.211], [0.048, 5.92, 9.379], [4.143, 6.02, 9.376], [2.105, 1.336, 9.391], [6.265, 7.312, 9.558], [2.05, 7.357, 9.576], [6.258, 2.916, 10.904], [0.133, 4.328, 11.261], [8.144, 10.537, 11.285], [4.109, 10.524, 11.323], [4.192, 4.475, 11.342], [1.985, 9.048, 11.695], [1.942, 2.461, 11.788], [5.962, 8.744, 11.834], [0.098, 0.408, 13.125], [6.119, 1.39, 13.134], [5.67, 5.326, 13.173], [8.182, 5.179, 13.573], [3.487, 11.279, 13.63], [3.323, 7.311, 13.774], [3.542, 3.375, 13.876], [7.853, 9.15, 13.922], [2.033, 1.38, 14.365], [5.81, 7.49, 14.341], [2.02, 9.274, 14.524], [5.884, 11.254, 14.593], [5.992, 3.325, 14.596], [2.086, 5.304, 14.684], [0.236, 11.254, 15.339], [0.216, 7.189, 15.348], [0.28, 3.368, 15.426], [4.39, 9.308, 15.492], [4.434, 1.34, 15.523], [4.469, 5.329, 15.541], [2.687, 11.26, 16.237], [2.709, 3.272, 16.298], [2.668, 7.321, 16.304], [6.843, 9.273, 16.282], [6.892, 1.376, 16.311], [6.875, 5.312, 16.311], [1.08, 1.37, 16.967], [5.217, 7.299, 17.021], [1.075, 5.27, 17.02], [1.055, 9.242, 17.008], [5.217, 3.335, 17.099], [5.214, 11.235, 17.119], [7.737, 7.296, 17.909], [7.74, 11.21, 17.921], [7.725, 3.346, 17.944], [3.564, 9.268, 17.947], [3.571, 1.358, 17.967], [3.556, 5.317, 17.961], [6.105, 9.256, 18.823], [6.109, 1.348, 18.792], [6.099, 5.32, 18.783], [1.922, 7.298, 18.835], [1.924, 11.233, 18.782], [1.923, 3.336, 18.813], [4.429, 7.29, 19.623], [4.419, 11.227, 19.664], [4.431, 3.344, 19.637], [0.271, 9.262, 19.644], [0.267, 1.366, 19.637], [0.268, 5.319, 19.65], [2.762, 9.261, 20.498], [2.776, 1.355, 20.476], [2.774, 5.303, 20.481], [6.922, 7.292, 20.464], [6.921, 11.237, 20.492], [6.917, 3.34, 20.504], [1.092, 7.294, 21.362], [1.118, 11.234, 21.316], [1.109, 3.336, 21.324], [5.265, 9.258, 21.336], [5.255, 1.371, 21.352], [5.265, 5.32, 21.324], [7.744, 9.254, 22.2], [7.742, 1.375, 22.184], [7.739, 5.296, 22.206], [3.607, 7.287, 22.173], [3.609, 11.223, 22.202], [3.606, 3.358, 22.153], [6.129, 7.274, 23.016], [6.104, 11.239, 23.052], [6.078, 3.35, 23.086], [1.954, 9.264, 23.037], [1.988, 1.372, 22.995], [1.945, 5.313, 23.012]]}, "structure_relaxed_in_r2scan": {"lattice_angstrom": [[8.308, 0.0, 0.0], [0.0, 11.84, 0.0], [3.965, 5.242, 41.669]], "species": ["Ir", "Ir", "V", "Ir", "V", "V", "Ir", "Ir", "Ir", "Ir", "Ir", "Ir", "V", "Ir", "V", "V", "Ir", "Ir", "Ir", "Ir", "Ir", "Ir", "Ir", "Ir", "As", "In", "In", "As", "As", "As", "As", "In", "In", "As", "As", "Ga", "Ga", "Ga", "Ga", "As", "As", "As", "As", "As", "In", "In", "In", "As", "In", "Ga", "Ga", "Ga", "Ga", "As", "As", "As", "As", "As", "In", "As", "In", "As", "In", "As", "In", "Ga", "As", "Ga", "As", "Ga", "As", "Ga", "As", "As", "In", "As", "In", "As", "In", "As", "In", "Ga", "As", "Ga", "As", "Ga", "As", "Ga", "As", "As", "In", "As", "In", "As", "In", "As", "In", "Ga", "As", "Ga", "As", "Ga", "As", "Ga", "As", "As", "As", "As", "As", "In", "In", "In", "In", "As", "Ga", "Ga", "Ga", "Ga", "As", "As", "As", "In", "As", "As", "As", "As", "In", "In", "In", "As", "As", "As", "Ga", "Ga", "As", "Ga", "Ga", "Ir", "Ir", "Ir", "Ir", "Ir", "Ir", "Ir", "Ir", "Ir", "V", "V", "V", "Ir", "Ir", "Ir", "Ir", "Ir", "Ir", "V", "Ir", "V", "V", "Ir", "Ir", "Ir", "Ir", "Ir", "Ir", "Ir", "Ir", "V", "V", "V", "Ir", "Ir", "Ir", "Ir", "Ir", "Ir", "Ir", "Ir", "Ir", "V", "V", "V", "Ir", "Ir", "Ir", "Ir", "Ir", "Ir", "Ir", "Ir", "Ir", "V", "V", "V", "Ir", "Ir", "Ir", "Ir", "Ir", "Ir", "Ir", "Ir", "Ir"], "cartesian_positions_angstrom": [[4.67, 9.941, -17.802], [4.67, 5.99, -17.765], [0.506, 11.923, -17.697], [4.658, 2.065, -17.69], [0.521, 4.002, -17.689], [0.494, 7.956, -17.688], [3.024, 7.985, -17.003], [2.995, 4.023, -16.99], [2.999, 11.904, -16.978], [7.146, 2.046, -16.967], [7.184, 9.93, -16.973], [7.161, 5.96, -16.949], [5.478, 7.92, -16.322], [1.298, 2.026, -16.224], [5.453, 11.973, -16.19], [5.507, 4.05, -16.129], [1.32, 6.05, -16.092], [1.349, 9.918, -16.006], [7.916, 11.932, -15.326], [3.883, 6.013, -15.288], [4.046, 9.91, -15.264], [7.949, 4.002, -15.296], [7.83, 7.943, -15.234], [3.847, 2.035, -15.165], [6.475, 10.01, -14.536], [2.254, 8.038, -14.12], [6.442, 2.119, -14.07], [8.218, 5.886, -13.928], [3.527, 11.786, -13.806], [1.139, 11.055, -13.66], [4.117, 4.234, -13.697], [5.473, 7.463, -13.677], [1.558, 2.837, -13.662], [6.336, 1.349, -11.525], [2.239, 7.265, -11.511], [4.102, 0.282, -11.416], [0.126, 11.849, -11.323], [0.07, 6.116, -11.392], [4.093, 5.553, -11.31], [1.976, 1.627, -11.324], [6.085, 7.089, -11.23], [4.098, 10.595, -9.425], [0.028, 10.391, -9.351], [8.269, 4.644, -9.362], [6.293, 2.923, -9.417], [2.151, 8.843, -9.409], [6.137, 8.97, -9.388], [4.147, 4.405, -9.177], [1.964, 3.023, -9.16], [8.292, 11.791, -7.274], [4.165, 11.85, -7.275], [8.282, 5.965, -7.265], [4.169, 5.94, -7.24], [6.256, 1.359, -7.296], [6.21, 7.341, -7.301], [2.088, 7.289, -7.289], [2.047, 1.309, -7.22], [0.0, 10.478, -5.193], [6.231, 8.88, -5.193], [0.0, 4.557, -5.193], [6.231, 2.96, -5.193], [4.154, 10.478, -5.193], [2.077, 8.88, -5.193], [4.154, 4.557, -5.193], [2.077, 2.96, -5.193], [0.0, 0.0, -3.116], [6.231, 7.283, -3.116], [0.0, 5.92, -3.116], [6.231, 1.363, -3.116], [4.154, 0.0, -3.116], [2.077, 7.283, -3.116], [4.154, 5.92, -3.116], [2.077, 1.363, -3.116], [0.0, 10.478, -1.038], [6.231, 8.88, -1.038], [0.0, 4.557, -1.038], [6.231, 2.96, -1.038], [4.154, 10.478, -1.038], [2.077, 8.88, -1.038], [4.154, 4.557, -1.038], [2.077, 2.96, -1.038], [0.0, 0.0, 1.038], [6.231, 7.283, 1.038], [0.0, 5.92, 1.038], [6.231, 1.363, 1.038], [4.154, 0.0, 1.038], [2.077, 7.283, 1.038], [4.154, 5.92, 1.038], [2.077, 1.363, 1.038], [0.0, 10.478, 3.116], [6.231, 8.88, 3.116], [0.0, 4.557, 3.116], [6.231, 2.96, 3.116], [4.154, 10.478, 3.116], [2.077, 8.88, 3.116], [4.154, 4.557, 3.116], [2.077, 2.96, 3.116], [0.0, 0.0, 5.193], [6.231, 7.283, 5.193], [0.0, 5.92, 5.193], [6.231, 1.363, 5.193], [4.154, 0.0, 5.193], [2.077, 7.283, 5.193], [4.154, 5.92, 5.193], [2.077, 1.363, 5.193], [4.147, 10.376, 7.187], [0.018, 10.392, 7.193], [0.007, 4.594, 7.257], [4.118, 4.629, 7.298], [6.204, 3.055, 7.181], [2.073, 2.972, 7.309], [2.078, 8.79, 7.352], [6.238, 8.804, 7.364], [6.217, 1.217, 9.022], [0.03, 11.821, 9.17], [4.13, 11.74, 9.207], [0.046, 5.92, 9.358], [4.144, 6.021, 9.386], [2.117, 1.319, 9.37], [6.27, 7.317, 9.578], [2.045, 7.36, 9.577], [6.269, 2.916, 10.908], [0.168, 4.304, 11.196], [8.123, 10.552, 11.263], [4.077, 10.525, 11.316], [4.202, 4.473, 11.345], [1.948, 9.066, 11.713], [1.994, 2.442, 11.781], [5.961, 8.786, 11.882], [0.067, 0.417, 13.126], [6.089, 1.387, 13.123], [5.744, 5.314, 13.178], [8.207, 5.072, 13.538], [3.46, 11.258, 13.658], [3.319, 7.295, 13.779], [3.523, 3.389, 13.899], [7.856, 9.125, 13.953], [2.033, 1.392, 14.386], [5.834, 7.451, 14.392], [2.026, 9.248, 14.529], [5.889, 11.237, 14.599], [6.004, 3.322, 14.613], [2.055, 5.316, 14.692], [0.239, 11.253, 15.34], [0.232, 7.206, 15.409], [0.278, 3.378, 15.472], [4.384, 9.317, 15.488], [4.432, 1.33, 15.507], [4.452, 5.331, 15.543], [2.677, 11.244, 16.266], [2.708, 3.293, 16.316], [2.691, 7.315, 16.315], [6.837, 9.271, 16.293], [6.879, 1.379, 16.336], [6.874, 5.33, 16.319], [1.079, 1.391, 16.938], [5.224, 7.31, 17.039], [1.072, 5.268, 17.037], [1.068, 9.235, 16.999], [5.204, 3.339, 17.088], [5.193, 11.252, 17.097], [7.727, 7.312, 17.934], [7.73, 11.219, 17.932], [7.715, 3.347, 17.965], [3.565, 9.271, 17.944], [3.568, 1.362, 17.949], [3.567, 5.321, 17.958], [6.109, 9.265, 18.824], [6.098, 1.357, 18.798], [6.088, 5.318, 18.783], [1.922, 7.298, 18.844], [1.924, 11.223, 18.812], [1.925, 3.34, 18.824], [4.42, 7.296, 19.645], [4.421, 11.226, 19.663], [4.431, 3.339, 19.643], [0.269, 9.26, 19.665], [0.27, 1.365, 19.642], [0.262, 5.323, 19.658], [2.766, 9.271, 20.492], [2.77, 1.356, 20.489], [2.77, 5.319, 20.491], [6.921, 7.293, 20.466], [6.924, 11.234, 20.487], [6.92, 3.34, 20.505], [1.1, 7.292, 21.361], [1.113, 11.238, 21.329], [1.114, 3.342, 21.323], [5.266, 9.261, 21.326], [5.27, 1.368, 21.34], [5.263, 5.314, 21.319], [7.739, 9.247, 22.204], [7.743, 1.377, 22.188], [7.745, 5.311, 22.214], [3.609, 7.286, 22.185], [3.61, 11.24, 22.187], [3.608, 3.346, 22.141], [6.147, 7.281, 23.002], [6.124, 11.233, 23.028], [6.093, 3.356, 23.067], [1.944, 9.262, 23.04], [1.983, 1.369, 23.002], [1.942, 5.313, 23.034]]}}], "notes_on_the_results": {"notes": ["at electron barriers under 0.17 eV the Fermi level is inside r²SCAN's own conduction band, whose electrons may hold the barrier up", "the search could add or remove atoms at the chemical potentials given, as if from a reservoir, and the interface energy includes what that gained; had the two crystals been their only source, with pure elements left over or the alloy's proportions shifted, the same cells would give 1.43 J/m², or less if those elements reacted in turn", "the calculated gap is 0.2 to 0.4 eV narrower than the measured one"]}, "run_times": ["structure search with the learned potential PET-MAD, 2 runs (143 to 203 atoms): 580 to 1,257 s each on 16 vCPUs (AMD EPYC, Intel Xeon).", "r²SCAN relaxation in our DFT code (203 atoms): 295 s on 60 vCPUs (AMD EPYC).", "r²SCAN single point in our DFT code (203 atoms): 583 s on 60 vCPUs (AMD EPYC)."]}